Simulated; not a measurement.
{"material": "amorphous Al₄₆Hf₃₅Si₁₉ oxide", "family": "amorphous high-κ oxides", "design": {"base": "Al", "second": "Hf", "second_percent": 35, "third": "Si", "third_percent": 19, "fourth": null, "fourth_percent": 0, "nitrogen": 0}, "nominal_atomic_percent": {"Al": 16.61, "Hf": 12.64, "O": 63.9, "Si": 6.86}, "method": "The learned potential PET-MAD-S 1.6 cooled 6 melts of about 99 atoms (starting temperature 4100 to 4400 K) at 90 to 96 K/ps, with its pressure corrected to DFT's, to 45% of their starting temperature, and then to 300 K in a few ps. r²SCAN+rVV10 then relaxed each glass's atoms and volume at 0 K. Springs kept the hot anions from pairing. So fast a quench leaves more disorder than a real glass has, and the composition may really crystallise or unmix. VASP then calculated the cells in r²SCAN+rVV10 at one k-point, without spin. A cell counts as relaxed if no force is over 0.15 eV/Å. A learned potential proposes how the ions follow a strain or a field, and directions in which it slides are pinned. That can leave one cell's modulus a fifth too high. The moduli are Voigt's averages, an upper bound. Neighbours are counted within 1.32 times the cation's usual distance to its three nearest anions, and their means are over the cations. The mean bond length averages each kind of bond's median. The formation energy is from the elements' crystals and molecules, whose runs had their own cutoff and k-meshes, with no correction. The electrons' responses are plain r²SCAN's. The spectrum is of independent electrons on a finer mesh, with the empty bands raised by HSE06's shift. Tauc's line is fitted where α is 30,000 to 200,000 per cm, and no gap is given where it ends well below the cells' lowest transitions. The index is at 633 nm, from ε∞ in a finite field, with that spectrum's dispersion.", "check_against_measurements": {"summary": "Against measurements on dense films and bulk glasses of oxides and oxynitrides, this method's mean error, and its root-mean-square error in a change, were: density 1% low and 5% (45 cases); Young's modulus 18% low and 21% (29 cases); index 1% high and 3% (34 cases); dielectric constant κ 3% low and 37% (76 cases); Tauc gap 13% low and 23% (31 cases, and 1 with no value). Over amorphous materials of all sorts, they were 1% high and 2% for 50 bond lengths, and 1% high and 13% for 53 coordination numbers. No formation energy or thermal conductivity was compared.", "properties": {"density": {"bar": "met", "least_change_taken_as_resolved": "12%"}, "Young's modulus": {"bar": "missed, with an error in a change of 21% (23% among films), against a bar of 11% and 64% for predicting no change", "least_change_taken_as_resolved": "26%"}, "refractive index": {"bar": "missed, with an error in a change of 4.1% among films, against a bar of 3.5% and 19% for predicting no change", "least_change_taken_as_resolved": "7%"}, "dielectric constant κ": {"bar": "missed, with an error in a change of 37% (45% among films), against a bar of 15% and 90% for predicting no change", "least_change_taken_as_resolved": "57%"}, "Tauc gap": {"bar": "missed, with an error in a change of 23%, against a bar of 9% and 39% for predicting no change", "least_change_taken_as_resolved": "26%"}, "mean bond length": {"bar": "missed, with an error in a change of 2.7% among films, against a bar of 2% and 22% for predicting no change", "least_change_taken_as_resolved": "4%"}, "mean coordination number": {"bar": "missed, with an error in a change of 13% (15% among films), against a bar of 10% and 69% for predicting no change", "least_change_taken_as_resolved": "17%"}}}, "density_g_per_cm3": {"mean": 5.443, "standard_error": 0.104, "cells": 6}, "youngs_modulus_gpa": {"mean": 128.568, "standard_error": 10.838, "cells": 6}, "refractive_index": {"mean": 1.79, "standard_error": 0.018, "cells": 4}, "static_dielectric_constant": {"mean": 10.39, "standard_error": 0.654, "cells": 4}, "tauc_gap_ev": {"mean": 6.015, "standard_error": 0.068, "cells": 4}, "mean_coordination": {"mean": 5.098, "standard_error": 0.044, "cells": 6}, "mean_bond_length_angstrom": {"mean": 1.909, "standard_error": 0.002, "cells": 6}, "formation_energy_ev_per_atom": {"mean": -3.325, "standard_error": 0.006, "cells": 6}, "reuss_lower_bound_on_youngs_modulus_gpa": 114.333, "neighbours": {"Al": {"O": {"number": 4.612, "median_distance_angstrom": 1.807}}, "Hf": {"O": {"number": 6.267, "median_distance_angstrom": 2.107}}, "O": {"Al": {"number": 1.193, "median_distance_angstrom": 1.807}, "Hf": {"number": 1.24, "median_distance_angstrom": 2.107}, "Si": {"number": 0.446, "median_distance_angstrom": 1.633}}, "Si": {"O": {"number": 4.122, "median_distance_angstrom": 1.633}}}, "spectrum": {"note": "Near and below the gap it includes the defect states that so fast a quench leaves.", "photon_energy_ev": [5.0, 5.5, 6.0, 6.5, 7.0, 7.5, 8.0, 8.5, 9.0], "epsilon_2": [0.0, 0.001, 0.038, 0.22, 0.748, 1.62, 2.246, 2.786, 2.971]}, "notes_on_the_results": {"remarks": ["HSE06's highest filled and lowest empty levels at Γ, which may be a defect's, lie 5.43, 5.96, 5.87, 5.88 eV apart in the cells. It puts the six levels on each side of the gap 1.18 eV further apart, on average, than r²SCAN does.", "Tauc's line is fitted to the cells' mean r²SCAN spectrum of independent electrons, raised by that much, where α is 30,000 to 200,000 cm⁻¹. α first reaches 10,000 cm⁻¹ at 6.15 eV and 100,000 cm⁻¹ at 6.95 eV.", "The cells' own indices are 1.764, 1.824, 1.754, 1.818, and those cells' mean density is 5.397 g/cm³."]}, "run_times": ["melt and quench on the learned potential PET-MAD-S 1.6 (with VASP's single points, to correct its pressure), 6 runs (97 to 102 atoms): 4,460 to 7,865 s each on 4 vCPUs (AMD EPYC).", "r²SCAN+rVV10 relaxation in VASP, 6 runs (97 to 102 atoms): 240 to 685 s each on 16 vCPUs (AMD EPYC, Intel Xeon).", "r²SCAN response to a field in VASP, 4 runs (97 to 102 atoms): 1,081 to 1,826 s each on 16 vCPUs (AMD EPYC).", "r²SCAN+rVV10 force constants in VASP, 4 runs (97 to 102 atoms): 474 to 923 s each on 16 vCPUs (AMD EPYC, Intel Xeon).", "r²SCAN+rVV10 elastic constants in VASP, 6 runs (97 to 102 atoms): 848 to 1,227 s each on 16 vCPUs (AMD EPYC, Intel Xeon).", "HSE06 levels in VASP, 4 runs (97 to 102 atoms): 127 to 282 s each on 16 vCPUs (AMD EPYC, Intel Xeon).", "r²SCAN optical spectrum in VASP, 4 runs (97 to 102 atoms): 406 to 984 s each on 16 vCPUs (AMD EPYC, Intel Xeon)."]}